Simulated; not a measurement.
{"material": "LaInO₃/BiGa₀.₂₅In₀.₇₅O₃ on BiGa₀.₂₅In₀.₇₅O₃(001)", "family": "junctions of perovskite oxides", "design": {"substrate": "BiGa0.25In0.75O3", "face": "001", "first": "LaInO3", "second": "BiGa0.25In0.75O3"}, "junction": "LaInO₃/BiGa₀.₂₅In₀.₇₅O₃ on BiGa₀.₂₅In₀.₇₅O₃(001)", "structure": "perovskite", "substrate": "BiGa₀.₂₅In₀.₇₅O₃", "face": "(001)", "method": {"program": "dft", "version": "0.2.0 for most permittivities and relaxations of superlattices", "settings": "PAW at 520 eV. Each layer is relaxed in r²SCAN as a strained bulk crystal. Its band edges are those of a dielectric-dependent hybrid, which is PBE0 with its share of exact exchange set once to the inverse of the layer's electronic permittivity in r²SCAN. r²SCAN adds the shifts from a finer k-mesh and from spin–orbit coupling. The potentials at the atoms of an r²SCAN superlattice line up the two layers, whose middles are held while the interfaces relax, and the barriers are the mean of its two interfaces'."}, "check_against_measurements": {"summary": "The barrier for holes was compared with five measured junctions (Schafranek et al., 2011; Treske et al., 2015; Baniecki et al., 2017; Kim et al., 2019; Hoffmann et al., 2026), which are too few for a verdict. Two of the five are photoemission values that their authors think 0.3 and 0.4 eV too small, and two more junctions were left out since laboratories disagree. Its mean error was 0.58 eV in a value, more than the measured values' mean size of 0.34 eV, and 0.43 eV in a change between two junctions, which beats predicting no change (0.73 eV) only through one of the five. Two barriers calculated as 1.1 eV were measured as 0.16 and 0.30 eV, and one calculated as −0.54 eV as 0.15 eV. HSE06, which hadn't been chosen beforehand, did better on the same five, with 0.37 eV in a value and 0.16 eV in a change. The barrier for electrons did worse than predicting no change, with a mean error of 1.2 eV on six junctions, whose values were derived from valence offsets and gaps, or from tunnelling fits that their authors call underestimates (Kim et al., 2017 and 2019; Cho et al., 2021). Alloys and the gaps are unchecked.", "properties": {"barrier for holes": {"bar": "missed, with too few cases, an error in a change of 0.43 eV, against a bar of 0.35 and 0.73 for predicting no change, and an error in a value of 0.58 eV, against a bar of 0.17", "least_change_taken_as_resolved": "0.75 eV"}}, "failed": {"barrier for electrons": "an error in a change of 0.83 eV, against a bar of 0.13 and 0.27 for predicting no change"}}, "warnings": "An alloy is one small ordered cell, the interfaces are undoped, and the atoms don't vibrate. Whether a layer could be grown, or would relax its strain, separate or take another structure, is untested. Each bulk layer keeps a centre of inversion, so a ferroelectric is calculated unpolarised. The superlattice's free planes can polarise. In five junctions with a titanate, barring their moves in the plane changed the r²SCAN line-up by up to 0.05 eV. Relaxed in the DFT code's r²SCAN, eleven alloys' lattice constants lay from 0.1% below to 0.8% above the interpolated ones, so an alloy's strains can be out by that much. Two B cations in equal amounts are in rock-salt order, whose gap may be far from a random alloy's. The layers share an AO plane at one interface and a BO₂ plane at the other, and the barriers are the mean of the two. Those planes leave no charge even where the cations' valences differ, so any electron gas is left out.", "definitions": "The barrier for electrons is the second layer's conduction edge less the first's, and that for holes is the first's valence edge less the second's. Of the four methods, the last is the result, and the only one that the check against measurements speaks of. The substrate only sets the lattice in the plane. Strain is positive under tension, against a lattice that in an alloy is interpolated linearly between calculated ones.", "barriers_from_the_first_layer_into_the_second_eV": {"r²SCAN": {"electrons": -0.161, "holes": -0.205}, "HSE06": {"electrons": -0.146, "holes": -0.364}, "dielectric-dependent hybrid": {"electrons": -0.304, "holes": -0.608}, "that hybrid with spin–orbit coupling": {"electrons": -0.776, "holes": -0.58}}, "calculated_alignment": "straddling (type I)", "layers": [{"material": "LaInO₃", "is_an_ordered_model_of_an_alloy": false, "strains_along_the_cell_vectors_in_the_plane_percent": [-2.12, -2.12], "principal_strains_in_the_plane_percent": [-2.12, -2.12], "strain_along_the_growth_percent": 2.42, "mean_bonds_A": {"In–O": 2.155}, "mean_B_O_B_angles_degrees": {"in the plane": 143.9, "across the plane": 145.5}, "electronic_permittivity_r2scan": 4.46, "share_of_exact_exchange": 0.224, "orbitals_of_the_edges_r2scan": {"valence": {"O 2p": 0.929, "In 4d": 0.06, "La 4f": 0.008}, "conduction": {"O 2s": 0.252, "O 2p": 0.154, "In 5s": 0.333, "La 5s": 0.023, "La 6s": 0.225, "La 4f": 0.011}}, "gap_eV": {"r²SCAN": 3.569, "HSE06": 4.405, "dielectric-dependent hybrid": 4.895, "that hybrid with spin–orbit coupling": 4.895}, "structure_before_relaxing_A": {"symbols": ["O", "O", "O", "O", "O", "O", "O", "O", "O", "O", "O", "O", "In", "In", "In", "In", "La", "La", "La", "La"], "cell": [[5.715, 0.0, 0.0], [0.0, 5.715, 0.0], [0.0, 0.0, 8.364031]], "positions": [[1.285875, 1.571625, -0.209116], [4.143375, 1.285875, 0.209116], [1.571625, 4.429125, -0.209116], [4.429125, 4.143375, 0.209116], [0.285729, 0.0, 2.091008], [2.571771, 2.8575, 2.091008], [1.285875, 1.571625, 4.391131], [4.143375, 1.285875, 3.9729], [1.571625, 4.429125, 4.391131], [4.429125, 4.143375, 3.9729], [-0.285729, 0.0, 6.273023], [3.143229, 2.8575, 6.273023], [0.0, 0.0, 0.0], [2.8575, 2.8575, 0.0], [0.0, 0.0, 4.182015], [2.8575, 2.8575, 4.182015], [2.8575, 0.0, 2.091008], [0.0, 2.8575, 2.091008], [2.8575, 0.0, 6.273023], [0.0, 2.8575, 6.273023]]}, "structure_after_relaxing_A": {"symbols": ["O", "O", "O", "O", "O", "O", "O", "O", "O", "O", "O", "O", "In", "In", "In", "In", "La", "La", "La", "La"], "cell": [[5.715, 0.0, 0.0], [0.0, 5.715, 0.0], [0.0, 0.0, 8.456518]], "positions": [[1.138733, 1.715236, 7.940171], [3.996233, 1.142264, 0.516348], [1.718767, 4.572736, 7.940171], [4.576267, 3.999764, 0.516348], [0.620283, 0.214868, 2.11413], [2.237217, 3.072368, 2.11413], [1.138733, 1.715236, 4.744607], [3.996233, 1.142264, 3.711911], [1.718767, 4.572736, 4.744607], [4.576267, 3.999764, 3.711911], [5.094717, -0.214868, 6.342389], [3.477783, 2.642632, 6.342389], [0.0, 0.0, -0.0], [2.8575, 2.8575, -0.0], [0.0, 0.0, 4.228259], [2.8575, 2.8575, 4.228259], [2.937792, -0.261128, 2.11413], [-0.080292, 2.596372, 2.11413], [2.777208, 0.261128, 6.342389], [0.080292, 3.118628, 6.342389]]}}, {"material": "BiGa₀.₂₅In₀.₇₅O₃", "is_an_ordered_model_of_an_alloy": true, "strains_along_the_cell_vectors_in_the_plane_percent": [0.0, 0.0], "principal_strains_in_the_plane_percent": [0.0, 0.0], "strain_along_the_growth_percent": 0.12, "mean_bonds_A": {"In–O": 2.173, "Ga–O": 2.033}, "mean_B_O_B_angles_degrees": {"in the plane": 142.4, "across the plane": 141.2}, "electronic_permittivity_r2scan": 5.91, "share_of_exact_exchange": 0.169, "orbitals_of_the_edges_r2scan": {"valence": {"O 2p": 0.784, "Bi 6s": 0.195, "Bi 6p": 0.013}, "conduction": {"O 2s": 0.152, "O 2p": 0.086, "In 5s": 0.199, "In 5p": 0.035, "Ga 4s": 0.049, "Ga 4p": 0.016, "Bi 6s": 0.02, "Bi 6p": 0.441}}, "gap_eV": {"r²SCAN": 3.204, "HSE06": 3.894, "dielectric-dependent hybrid": 3.983, "that hybrid with spin–orbit coupling": 3.538}, "structure_before_relaxing_A": {"symbols": ["O", "O", "O", "O", "O", "O", "O", "O", "O", "O", "O", "O", "In", "In", "In", "Ga", "Bi", "Bi", "Bi", "Bi"], "cell": [[5.715, 0.0, 0.0], [0.0, 5.715, 0.0], [0.0, 0.0, 8.082]], "positions": [[1.285875, 1.571625, -0.202056], [4.143375, 1.285875, 0.202056], [1.571625, 4.429125, -0.202056], [4.429125, 4.143375, 0.202056], [0.285742, 0.0, 2.0205], [2.571758, 2.8575, 2.0205], [1.285875, 1.571625, 4.243056], [4.143375, 1.285875, 3.838944], [1.571625, 4.429125, 4.243056], [4.429125, 4.143375, 3.838944], [-0.285742, 0.0, 6.0615], [3.143242, 2.8575, 6.0615], [0.0, 0.0, 0.0], [2.8575, 2.8575, 0.0], [0.0, 0.0, 4.041], [2.8575, 2.8575, 4.041], [2.8575, 0.0, 2.0205], [0.0, 2.8575, 2.0205], [2.8575, 0.0, 6.0615], [0.0, 2.8575, 6.0615]]}, "structure_after_relaxing_A": {"symbols": ["O", "O", "O", "O", "O", "O", "O", "O", "O", "O", "O", "O", "In", "In", "In", "Ga", "Bi", "Bi", "Bi", "Bi"], "cell": [[5.715, 0.0, 0.0], [0.0, 5.715, 0.0], [-0.051853, 0.032311, 8.091896]], "positions": [[0.958141, 1.847283, 7.64615], [3.90942, 1.088686, 0.510961], [1.753726, 4.658625, 7.580936], [4.705005, 3.900028, 0.445746], [0.687857, 0.193128, 2.049713], [2.17291, 3.062013, 2.129545], [1.124704, 1.809323, 4.519284], [3.792459, 1.163999, 3.663855], [1.870688, 4.583312, 4.428041], [4.538443, 3.937988, 3.572612], [4.97529, -0.160817, 6.042183], [3.490237, 2.685298, 5.962351], [-0.0, -0.0, 0.0], [2.8575, 2.8575, 0.0], [-0.025927, 0.016155, 4.045948], [2.831573, 2.873655, 4.045948], [2.883927, -0.235341, 2.112951], [-0.061542, 2.654239, 2.040926], [2.77922, 0.267652, 5.978946], [0.009688, 3.093072, 6.05097]]}}], "superlattice": {"thicknesses_A": {"BiGa₀.₂₅In₀.₇₅O₃": 22.3, "LaInO₃": 27.5}, "atoms_held": [1, 3, 6, 8, 11, 14, 17, 20, 23, 26, 29, 31, 34, 36, 39, 42, 45, 48, 51, 53, 56, 59, 63, 66, 70, 73, 76, 79, 82, 85, 89, 92, 95, 98, 102, 105, 108, 111, 115, 118], "structure_before_relaxing_A": {"symbols": ["O", "O", "O", "O", "O", "O", "O", "O", "O", "O", "O", "O", "O", "O", "O", "O", "O", "O", "O", "O", "O", "O", "O", "O", "O", "O", "O", "O", "O", "O", "O", "O", "O", "In", "In", "In", "In", "In", "In", "In", "In", "Ga", "Ga", "Ga", "Bi", "Bi", "Bi", "Bi", "Bi", "Bi", "Bi", "Bi", "Bi", "Bi", "Bi", "O", "O", "O", "O", "O", "O", "O", "O", "O", "O", "O", "O", "O", "O", "O", "O", "O", "O", "O", "O", "O", "O", "O", "O", "O", "O", "O", "O", "O", "O", "O", "O", "O", "O", "O", "O", "O", "O", "O", "In", "In", "In", "In", "In", "In", "In", "In", "In", "In", "In", "In", "In", "La", "La", "La", "La", "La", "La", "La", "La", "La", "La", "La", "La", "La"], "cell": [[5.715, 0.0, 0.0], [0.0, 5.715, 0.0], [-0.142596, 0.088855, 49.736398]], "positions": [[0.867398, 1.903827, 49.290651], [0.958141, 1.847283, 7.64615], [0.906288, 1.879594, 15.738046], [3.857567, 1.120997, 8.602857], [3.805714, 1.153308, 16.694753], [1.662983, 4.715169, 49.225437], [1.753726, 4.658625, 7.580936], [1.701873, 4.690936, 15.672832], [4.653152, 3.932339, 8.537642], [4.601299, 3.96465, 16.629538], [0.687857, 0.193128, 2.049713], [0.636004, 0.225439, 10.141609], [0.584151, 0.25775, 18.233505], [2.17291, 3.062013, 2.129545], [2.121057, 3.094324, 10.221441], [2.069204, 3.126635, 18.313337], [1.124704, 1.809323, 4.519284], [1.072851, 1.841634, 12.61118], [1.020998, 1.873945, 20.703076], [3.792459, 1.163999, 3.663855], [3.740606, 1.19631, 11.755751], [3.688753, 1.228621, 19.847647], [1.870688, 4.583312, 4.428041], [1.818835, 4.615623, 12.519937], [1.766982, 4.647934, 20.611833], [4.538443, 3.937988, 3.572612], [4.48659, 3.970299, 11.664508], [4.434737, 4.00261, 19.756404], [4.97529, 5.554183, 6.042183], [4.923437, 5.586494, 14.134079], [3.490237, 2.685298, 5.962351], [3.438384, 2.717609, 14.054247], [3.386531, 2.74992, 22.146143], [0.0, 0.0, -0.0], [5.663147, 0.032311, 8.091896], [5.611294, 0.064622, 16.183792], [2.805647, 2.889811, 8.091896], [2.753794, 2.922122, 16.183792], [5.689073, 0.016155, 4.045948], [5.63722, 0.048466, 12.137844], [5.585367, 0.080777, 20.22974], [2.831573, 2.873655, 4.045948], [2.77972, 2.905966, 12.137844], [2.727867, 2.938277, 20.22974], [2.883927, 5.479659, 2.112951], [2.832074, 5.51197, 10.204847], [2.780221, 5.544281, 18.296743], [5.653458, 2.654239, 2.040926], [5.601605, 2.68655, 10.132822], [5.549752, 2.718861, 18.224718], [2.77922, 0.267652, 5.978946], [2.727367, 0.299963, 14.070842], [0.009688, 3.093072, 6.05097], [5.672835, 3.125383, 14.142866], [5.620982, 3.157694, 22.234762], [0.996137, 1.804091, 23.850496], [0.996137, 1.804091, 32.307014], [0.996137, 1.804091, 40.763532], [3.853637, 1.231119, 24.883191], [3.853637, 1.231119, 33.339709], [3.853637, 1.231119, 41.796227], [3.996233, 1.142264, 0.516348], [1.576171, 4.661591, 23.850496], [1.576171, 4.661591, 32.307014], [1.576171, 4.661591, 40.763532], [4.433671, 4.088619, 24.883191], [4.433671, 4.088619, 33.339709], [4.433671, 4.088619, 41.796227], [4.576267, 3.999764, 0.516348], [0.477687, 0.303723, 26.480973], [0.477687, 0.303723, 34.937491], [0.477687, 0.303723, 43.394009], [2.094621, 3.161223, 26.480973], [2.094621, 3.161223, 34.937491], [2.094621, 3.161223, 43.394009], [0.996137, 1.804091, 29.11145], [0.996137, 1.804091, 37.567968], [0.996137, 1.804091, 46.024486], [3.853637, 1.231119, 28.078754], [3.853637, 1.231119, 36.535272], [3.853637, 1.231119, 44.99179], [1.576171, 4.661591, 29.11145], [1.576171, 4.661591, 37.567968], [1.576171, 4.661591, 46.024486], [4.433671, 4.088619, 28.078754], [4.433671, 4.088619, 36.535272], [4.433671, 4.088619, 44.99179], [4.952121, 5.588987, 22.252714], [4.952121, 5.588987, 30.709232], [4.952121, 5.588987, 39.16575], [4.952121, 5.588987, 47.622268], [3.335187, 2.731487, 30.709232], [3.335187, 2.731487, 39.16575], [3.335187, 2.731487, 47.622268], [5.572404, 0.088855, 24.366843], [5.572404, 0.088855, 32.823361], [5.572404, 0.088855, 41.279879], [2.714904, 2.946355, 24.366843], [2.714904, 2.946355, 32.823361], [2.714904, 2.946355, 41.279879], [2.8575, 2.8575, -0.0], [5.572404, 0.088855, 28.595102], [5.572404, 0.088855, 37.05162], [5.572404, 0.088855, 45.508138], [2.714904, 2.946355, 28.595102], [2.714904, 2.946355, 37.05162], [2.714904, 2.946355, 45.508138], [2.795196, 5.542727, 26.480973], [2.795196, 5.542727, 34.937491], [2.795196, 5.542727, 43.394009], [5.492112, 2.685227, 26.480973], [5.492112, 2.685227, 34.937491], [5.492112, 2.685227, 43.394009], [2.634612, 0.349983, 22.252714], [2.634612, 0.349983, 30.709232], [2.634612, 0.349983, 39.16575], [2.634612, 0.349983, 47.622268], [-0.062304, 3.207483, 30.709232], [-0.062304, 3.207483, 39.16575], [-0.062304, 3.207483, 47.622268]]}, "structure_after_relaxing_A": {"symbols": ["O", "O", "O", "O", "O", "O", "O", "O", "O", "O", "O", "O", "O", "O", "O", "O", "O", "O", "O", "O", "O", "O", "O", "O", "O", "O", "O", "O", "O", "O", "O", "O", "O", "In", "In", "In", "In", "In", "In", "In", "In", "Ga", "Ga", "Ga", "Bi", "Bi", "Bi", "Bi", "Bi", "Bi", "Bi", "Bi", "Bi", "Bi", "Bi", "O", "O", "O", "O", "O", "O", "O", "O", "O", "O", "O", "O", "O", "O", "O", "O", "O", "O", "O", "O", "O", "O", "O", "O", "O", "O", "O", "O", "O", "O", "O", "O", "O", "O", "O", "O", "O", "O", "O", "In", "In", "In", "In", "In", "In", "In", "In", "In", "In", "In", "In", "In", "La", "La", "La", "La", "La", "La", "La", "La", "La", "La", "La", "La", "La"], "cell": [[5.715, 0.0, 0.0], [0.0, 5.715, 0.0], [-0.142596, 0.088855, 49.736398]], "positions": [[1.001275, 1.787035, 49.196734], [0.958141, 1.847283, 7.64615], [0.900594, 1.879395, 15.740051], [3.857567, 1.120997, 8.602857], [3.796903, 1.141919, 16.696924], [1.576709, 4.639376, 49.209201], [1.753726, 4.658625, 7.580936], [1.697568, 4.688581, 15.667132], [4.653152, 3.932339, 8.537642], [4.599454, 3.962667, 16.641952], [0.682451, 0.189796, 2.048946], [0.636004, 0.225439, 10.141609], [0.586039, 0.268112, 18.239921], [2.169819, 3.059284, 2.14702], [2.121057, 3.094324, 10.221441], [2.072942, 3.109878, 18.306179], [1.119101, 1.81101, 4.521639], [1.072851, 1.841634, 12.61118], [1.065342, 1.838714, 20.736436], [3.789386, 1.166893, 3.651572], [3.740606, 1.19631, 11.755751], [3.709441, 1.228032, 19.846436], [1.870789, 4.582443, 4.437851], [1.818835, 4.615623, 12.519937], [1.709157, 4.583919, 20.642192], [4.557253, 3.92795, 3.58326], [4.48659, 3.970299, 11.664508], [4.430978, 3.986032, 19.789916], [4.972791, 5.555328, 6.04083], [4.923437, 5.586494, 14.134079], [3.488022, 2.687732, 5.960682], [3.438384, 2.717609, 14.054247], [3.398178, 2.748367, 22.172989], [-0.013237, 0.011194, -0.023079], [5.663147, 0.032311, 8.091896], [5.611981, 0.060919, 16.187592], [2.805647, 2.889811, 8.091896], [2.75113, 2.922849, 16.188364], [5.687865, 0.021196, 4.044187], [5.63722, 0.048466, 12.137844], [5.595598, 0.061076, 20.246974], [2.829339, 2.87433, 4.052946], [2.77972, 2.905966, 12.137844], [2.72618, 2.945076, 20.227877], [2.87094, 5.49234, 2.102806], [2.832074, 5.51197, 10.204847], [2.78429, 5.562735, 18.305231], [5.656154, 2.672299, 2.057463], [5.601605, 2.68655, 10.132822], [5.551561, 2.715529, 18.23496], [2.77525, 0.263233, 5.984431], [2.727367, 0.299963, 14.070842], [0.008107, 3.095453, 6.051126], [5.672835, 3.125383, 14.142866], [5.655584, 3.131287, 22.217614], [0.961655, 1.872362, 23.802015], [0.996137, 1.804091, 32.307014], [0.995951, 1.804345, 40.762753], [3.848999, 1.239581, 24.814404], [3.853637, 1.231119, 33.339709], [3.852328, 1.230312, 41.796809], [3.882592, 1.040916, 0.471387], [1.691418, 4.762803, 23.95632], [1.576171, 4.661591, 32.307014], [1.575917, 4.661226, 40.762098], [4.439003, 4.110183, 24.901869], [4.433671, 4.088619, 33.339709], [4.434482, 4.088293, 41.797506], [4.713336, 3.876355, 0.440697], [0.480312, 0.326321, 26.462933], [0.477687, 0.303723, 34.937491], [0.477991, 0.304373, 43.392082], [2.103656, 3.151908, 26.465124], [2.094621, 3.161223, 34.937491], [2.095615, 3.162724, 43.395315], [1.002831, 1.80671, 29.110179], [0.996137, 1.804091, 37.567968], [1.001138, 1.798736, 46.020962], [3.866098, 1.24376, 28.053927], [3.853637, 1.231119, 36.535272], [3.857081, 1.233815, 44.992349], [1.577898, 4.664778, 29.100142], [1.576171, 4.661591, 37.567968], [1.573, 4.659001, 46.02198], [4.438563, 4.097415, 28.070919], [4.433671, 4.088619, 36.535272], [4.433806, 4.089144, 44.995272], [5.01589, 5.630625, 22.271784], [4.952738, 5.59124, 30.704306], [4.952121, 5.588987, 39.16575], [4.948494, 5.593211, 47.625148], [3.337455, 2.731455, 30.703676], [3.335187, 2.731487, 39.16575], [3.335601, 2.733437, 47.635125], [5.598055, 0.081654, 24.360591], [5.572404, 0.088855, 32.823361], [5.57214, 0.089114, 41.279716], [2.730817, 2.969652, 24.341464], [2.714904, 2.946355, 32.823361], [2.714947, 2.946665, 41.281035], [2.855646, 2.857062, 0.015717], [5.575284, 0.096788, 28.587276], [5.572404, 0.088855, 37.05162], [5.572631, 0.088922, 45.505766], [2.720025, 2.949801, 28.584207], [2.714904, 2.946355, 37.05162], [2.717105, 2.946696, 45.513148], [2.804753, 5.545832, 26.449631], [2.795196, 5.542727, 34.937491], [2.794824, 5.543455, 43.396527], [5.498789, 2.697189, 26.475549], [5.492112, 2.685227, 34.937491], [5.493783, 2.686115, 43.39521], [2.685036, 0.346912, 22.263445], [2.63405, 0.350686, 30.705536], [2.634612, 0.349983, 39.16575], [2.623999, 0.354989, 47.626953], [-0.060552, 3.209761, 30.705507], [-0.062304, 3.207483, 39.16575], [-0.059059, 3.209669, 47.61929]]}}, "run_times": ["r²SCAN relaxation of a strained layer in the DFT code, 4 runs (20 atoms): 54 to 96 s each on 16 vCPUs (Intel Xeon).", "r²SCAN bands and permittivity of a strained layer in the DFT code, 2 runs (20 atoms): 118 to 184 s each on 16 vCPUs (AMD EPYC, Intel Xeon).", "r²SCAN, HSE06, dielectric-dependent hybrid and spin–orbit levels of a strained layer in the DFT code, 2 runs (20 atoms): 227 to 392 s each on 16 vCPUs (AMD EPYC, Intel Xeon).", "r²SCAN relaxation of the superlattice (120 atoms): 234 s on 16 vCPUs (AMD EPYC)."]}